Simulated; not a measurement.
{"formula": "NaGdCl4", "space_group": "P-1", "property": "relaxed structure and formation energy", "method": {"name": "r²SCAN+rVV10", "program": "dft", "known_error": "On compounds with a large volume per atom in our tests, it missed measured formation enthalpies by 0.06 eV per atom and volumes by 1.7% on average. Its competing phases and elements may have used any of our builds. Put on one zero, their energies agreed within 0.13 meV per atom in nine of ten, but about one magnetic run in fifty ended in another state."}, "notes": ["A learned potential took the relaxation's first steps, and DFT finished it. No distortion of lower symmetry was looked for, except any that an order of spins or orbitals brings, so the crystal may be unstable against one.", "The hull is built from a list of measured and predicted phases of these elements, in the same method. Most of those were relaxed by a learned potential and then loosely by DFT, which in a few left the potential's cell as it was.", "A label such as Cl1 counts that element's sites, in the structure's order.", "The formation energy is relative to bcc Na, ferromagnetic hcp Gd and Cl₂ molecules.", "Its gap is called direct or indirect in the zone of the magnetic cell, which is twice as large as the crystal's primitive cell and folds its bands.", "The gap of a halide in r²SCAN+rVV10 is typically 25 to 35% too narrow, by our tests.", "r²SCAN+rVV10 can choose the wrong magnetic order, or give one to a crystal that really has none."], "caution": "Some of these results are doubtful; see the notes after them.", "structure": {"cell": {"a": 6.517, "b": 6.684, "c": 6.936, "alpha": 89.78, "beta": 88.49, "gamma": 80.25}, "sites": [["Na", "2i", 0.2234, 0.1899, 0.0434], ["Gd", "2i", 0.2114, 0.7014, 0.443], ["Cl", "2i", 0.0589, 0.497, 0.7504], ["Cl", "2i", 0.0861, -0.0042, 0.7177], ["Cl", "2i", 0.3987, 0.7833, 0.1233], ["Cl", "2i", 0.4221, 0.3032, 0.3836]], "relaxed_in": "r²SCAN+rVV10", "before_relaxation": {"source": "a calculated one from the Materials Project", "space_group": "P-1", "cell": {"a": 6.675, "b": 6.768, "c": 6.986, "alpha": 89.6, "beta": 88.11, "gamma": 79.01}, "sites": [["Na", "2i", 0.2294, 0.1949, 0.0346], ["Gd", "2i", 0.2112, 0.7005, 0.4451], ["Cl", "2i", 0.0484, 0.5024, 0.7472], ["Cl", "2i", 0.0934, 0.0019, 0.7116], ["Cl", "2i", 0.3948, 0.7955, 0.1312], ["Cl", "2i", 0.4314, 0.3116, 0.3784]]}}, "values": {"formation_energy_eV_per_atom": -2.501, "energy_above_hull_meV_per_atom": 8, "cohesive_energy_eV_per_atom": 4.28, "band_gap_eV": 3.91, "gap_is_direct": true, "least_direct_gap_eV": 3.91, "density_g_per_cm3": 3.59, "volume_Å3_per_atom": 24.8, "magnetic_order": "antiferromagnetic", "kind_of_order_is_decided_in_this_method": false, "net_moment_μB_per_formula_unit": 0.0, "dimensions_of_bonding": 3, "is_polar": false, "nearest_neighbours_Å": {"Gd–Cl": 2.6, "Na–Cl": 2.73}, "neighbours": {"Na": "7 Cl at 2.73 to 3.00 Å", "Gd": "7 Cl at 2.60 to 2.81 Å", "Cl1": "2 Gd at 2.76 and 2.78 Å and 2 Na at 2.90 and 2.97 Å", "Cl2": "2 Gd at 2.75 and 2.80 Å and 2 Na at 2.85 and 3.00 Å", "Cl3": "1 Gd at 2.60 Å and 2 Na at 2.73 and 2.82 Å", "Cl4": "2 Gd at 2.70 and 2.81 Å and 1 Na at 2.89 Å"}, "lowest_mixture_of_other_formulas": [{"formula": "GdCl3", "space_group": "P6_3/m", "share_of_atoms": 0.667, "formation_energy_eV_per_atom": -2.69, "structure_is_from": "the Materials Project"}, {"formula": "NaCl", "space_group": "Fm-3m", "share_of_atoms": 0.333, "formation_energy_eV_per_atom": -2.147, "structure_is_from": "the Materials Project"}], "energy_above_that_mixture_meV_per_atom": 8}, "notes_on_the_results": {"notes": ["The lowest orders that were compared lie within 1 meV per magnetic atom of each other, so in this method the crystal would order only below about 10 K, if at all, unless other pairs of spins couple more strongly.", "Through its 7 Cl, Na shares edges with 3 Na and 4 Gd, and corners with 4 Gd. Through its 7 Cl, Gd shares edges with 4 Na and 3 Gd, and corners with 4 Na.", "Another structure of this formula, one built by analogy with a form of NaErCl₄, in space group P2/c, lies 21 meV per atom above the crystal.", "The magnetic order is undecided, since the lowest states are too close to rank with confidence."]}, "run_times": {"relaxation_and_ground_state": ["r²SCAN+rVV10 single point, 18 runs (spin-polarised): from 5 s (24 atoms, 12 k-points, light settings) to 24 s (24 atoms, 72 k-points) on 16 vCPUs (AMD EPYC), summing to 2.4 min.", "r²SCAN+rVV10 single point, 7 runs (12 atoms, spin-polarised, light settings): from 11 s (24 k-points) to 15 s (3×3×3 k-mesh) on 4 vCPUs (AMD EPYC), summing to 92 s.", "r²SCAN+rVV10 relaxation (12 atoms, 36 k-points, spin-polarised, 7 steps): 12 s on 16 vCPUs (AMD EPYC).", "r²SCAN+rVV10 single point with band energies, 2 runs (24 atoms, 72 k-points, spin-polarised): 21 s (bands at 7 k-points) and 49 s (bands at 94 k-points) on 16 vCPUs (AMD EPYC).", "Together these used 66 vCPU-minutes."]}}